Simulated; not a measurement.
{"series": "The residual resistivity of Ta (bcc) with Al on sites of Ta", "what_changes": "their number", "about": "These values are gathered from the members' own records, and the series may have further members that aren't given here. A pair of members is compared in the methods that have both. The methods disagree on it if two put it in opposite orders, each by more than any stated margin, and it's otherwise too close to tell if one is within that margin. Signs are counted likewise. A percentage is null where the mean size is within the margin. Agreement between methods doesn't show that they're right.", "quantities": [{"quantity": "the residual resistivity, in µΩ·cm", "methods_and_checks": ["The Kubo–Greenwood formula on plane-wave DFT in VASP, with our own extrapolation from an added scattering rate η to none, in three random supercells of about 200 sites, with their atoms at rest after relaxations by a learned potential and then PBEsol. The cells' scatter leaves a value unsure by several per cent or more, in all the methods alike, so close members' order is unsure. We didn't calculate whether a crystal would hold so much disorder. We compared about 680 of our results with about 3 defects for each 100 sites, in PBEsol, with the dilute limit by another method and program, which they needn't match exactly. In hosts with ample carriers, about 530 defects with no spin gave a median of 0.99 times that limit, with four fifths between 0.78 and 1.22 times, and all between 0.3 and 2.5. Another 70 weak scatterers, whose limit is under 5 µΩ·cm, gave 0.8 to 2.3 times, and 34 that were run with spin 0.2 to 1.9. In semimetals and other hosts with few carriers, 46 gave 0.1 to 3.3 times. That leaves out the cases that we call unresolved and ten whose guests lay in another place, and no larger amount was compared. The functionals share these errors, so their spread is no bound on them. This method narrowly passed its lab check on crystals. r²SCAN (or PBEsol, for three with moments) was off by a factor of 1.32 on average, where our limit for passing is 1.35, against the measured residual resistivities of 21 crystals with 2 to 26% of vacancies or solutes. It gave 0.6 to 1.3 times the measured value, but 3.5 times for one nitride whose perfect crystal is unstable. It put in the right order all ten pairs that differ only in amount, and whose measured values differ by over 20%. None had interstitials or exchanged atoms, and none was of NiAl, TiN, Ru, Mo, Rh or Ir."], "members": [{"member": "3.0 for each 100 of all its sites", "r²SCAN": 15.8, "PBEsol": 15.8, "LDA": 15.8}, {"member": "6.0 for each 100 of all its sites", "r²SCAN": 31.5, "PBEsol": 30.4, "LDA": 29.9}, {"member": "12.0 for each 100 of all its sites", "r²SCAN": 61.5, "PBEsol": 58.6, "LDA": 57.2}], "agreement": {"margin": 2.0, "all methods": {"on_each_member's_sign": {"agree": 3, "disagree": 0}, "on_each_pair's_order": {"agree": 3, "disagree": 0}}, "PBEsol against r²SCAN": {"on_each_member's_sign": {"agree": 3, "disagree": 0}, "on_each_pair's_order": {"agree": 3, "disagree": 0}, "mean_difference": -1.33, "mean_absolute_difference_as_percent_of_the_mean_size": 3.7, "mean_absolute_difference_in_changes_between_members_as_percent_of_their_mean_size": 6.3}, "LDA against r²SCAN": {"on_each_member's_sign": {"agree": 3, "disagree": 0}, "on_each_pair's_order": {"agree": 3, "disagree": 0}, "mean_difference": -1.97, "mean_absolute_difference_as_percent_of_the_mean_size": 5.4, "mean_absolute_difference_in_changes_between_members_as_percent_of_their_mean_size": 9.4}}}]}